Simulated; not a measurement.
{"property": "capture of carriers at a defect's level", "host": "monoclinic HfO₂", "formula": "HfO2", "space_group": "P2_1/c", "defect": "Ca on a site of Hf next to Lu on a site of Hf", "symbol": "Ca_Hf–Lu_Hf", "level": "(-2/-3)", "method": "Every value is calculated by DFT, and not measured, in our plane-wave PAW DFT code. Each is under its method's name: the screened hybrid HSE06; DD-r²SCAN, which is r²SCAN with a share of 1/ε∞ = 0.22 of unscreened exact exchange; the middle-range hybrid HISS; or plain r²SCAN, whose gap is too narrow. The cell has 144 sites, on r²SCAN's lattice, with one mean-value k-point and smooth cutoffs centred on 510 eV (HSE06 and HISS) and 540 eV (DD-r²SCAN and r²SCAN). Each charge's start came from a search of many sites, shapes and spins in r²SCAN and HSE06, on an earlier build. HSE06 relaxed those starts. To find two states that a downhill path joins, one charge's structure is then given the other charge and relaxed. Each method relaxed both states at those spins, and followed each along the line through the minima, with closed shells kept unpolarised. Lower electronic states were searched for at both minima's structures, and not at the other points. The points take a looser SCF tolerance than the default, which moved a test's energy by under 0.2 meV. Where the carrier leaves its orbital on the defect, the difference of the two curves is extended as a straight line. Levels have Kumagai and Oba's correction (Phys. Rev. B 89, 195205), and count from that method's own band edges. The ions beyond the cell are added, as a second vibration that a point charge displaces, to the relaxation energies, Huang–Rhys factors, light, barriers and cross-sections. Cross-sections follow Alkauskas, Yan and Van de Walle (Phys. Rev. B 90, 075202), on each method's anharmonic curves. All take HSE06's electron–phonon coupling with the bands within 26 meV of the edge, uncorrected for the cell's charge, and a point charge's Sommerfeld factor at HSE06's harmonic mean mass. That analysis is by our own code. There is no spin–orbit coupling, dispersion term, vibrational entropy or narrowing of the gap by vibrations.", "lab_check": {"result": "This kind missed most of the marks that were set before it was compared with measurements. Only its levels passed. The figures are HSE06's, mostly for Si, Ge and GaN, and no gate oxide or silicon nitride was checked.", "levels": "Passed in HSE06 and DD-r²SCAN, and missed in the other two. 55 of 57 were found, and missed by 0.13 eV on average (10% of the gap), and by up to 0.67. DD-r²SCAN's missed by 0.13, HISS's by 0.18 and r²SCAN's by 0.28. Differences within a host missed by 0.14 eV, which is 90% of their mean size, though those over 0.2 eV had the right sign in 93% of pairs. The only three in oxides (Ga₂O₃ and ZnO) were all about 0.4 eV too shallow (34 to 71% of their depth). HSE06's gaps of GaN and AlN are 8% too narrow, and the other hybrids' 5 to 16% too wide. Oxides' gaps may be further off.", "relaxation_energies": "Missed. 20 were too large by 0.17 eV on average (53% of the measured mean), as an offset and not a factor, and the other hybrids' were larger still. In GaN about 0.07 eV of that comes from how the measured ones are defined. Changes within a host were good to 28%, and those over 0.1 eV had the right sign in 96% of pairs. Ten phonon energies were 37% too low, largely as they leave out the ions beyond the cell.", "light": "Missed. All 16 energies were too low, by 0.45 eV on average (17%; DD-r²SCAN's missed by 12% and HISS's by 11%) and by up to 1.3 in ZnO, though changes over 0.2 eV within a host all had the right sign. Ten widths in GaN were within 11% on average, but their order was unreliable.", "cross_sections": "Missed badly. 30 of 44 got a value. The 16 that release under three times their relaxation energy were off by a median factor of 10, and by up to 10⁵. The other 14 were off by a median factor of about 6,000, and by up to 10¹⁰ or more, nearly all too low, as were all 7 at attractive centres.", "barriers": "Missed. The cross-sections' own had a value for only 11, which missed by 0.02 eV on average, or as much as their size. Of the 16 classical barriers on the curves, 8 were under 0.1 eV, and the rest were 0.12 to 2.3 eV. So a high barrier or a small cross-section here doesn't show that the real capture is slow."}, "known_error": "A random sample, of 69 levels of 25 defects, was repeated in HSE06 in a cell about twice as large, at one k-point. In gaps over 2 eV the levels moved by 0.3% of the gap on average, the relaxation energies by 1.5% of their mean and the barriers by 5% of theirs. In narrower gaps those were 1.3%, 7% and 27%, the last mostly in a few cases. Cross-sections typically moved under twofold, but at worst by over 10⁵ (in Ge). By the later, fuller set of those repeats, about one in nine distances between the minima, and one in seven Huang–Rhys factors, moved by 10% or more. Searching 26 crossings in all coordinates changed their barriers by about 20% of their mean, and lowered 5 by over 0.1 eV. In a small cell, VASP's HSE06 repeated 172 sums of the two relaxation energies to 0.3% of their mean in the wider gaps, and to 0.5% in the narrower. In one more it ended in another electronic state, and was 55% higher. A barrier that rests on an extended curve is rough. Searching 61 defects again, with three times the random moves, found a lower state at 7 of their 183 stable charges (4%).", "definitions": "Q is the mass-weighted distance along the straight line from the higher charge's minimum (x = 0) to the lower's (x = 1). A charge's relaxation energy is its energy at the other's structure above its own minimum. Its phonon energy is from the cell's curvature along Q about that minimum, and its Huang–Rhys factor counts the phonons in its relaxation. A barrier on the curves is the least classical energy at which the two states meet, with the carrier at its band's edge. Tunnelling or a crossing off the line can make a real activation energy far lower, and a repulsive centre's field adds to it. Marcus's is (released − λ)²/4λ, for the mean relaxation energy λ, where the two are within twofold. A capture is inverted if it releases more than the final charge's relaxation energy. Light's energies are vertical ones, between the level and that band's edge. They're given where they lie in the gap and both charges keep the carrier on the defect, and don't show that it glows. A width is at half height, for a Gaussian. It takes one vibration along the line for all those in the cell, and so is narrower than they would give wherever soft and stiff ones both take part. A cross-section is for direct capture by many phonons alone, into one final structure, and is the coefficient over √(3kT/m), with the density-of-states mass. It leaves out capture through excited or hydrogen-like states, other vibrations, Auger capture and light, so a real one can be far larger. The carrier is taken to be in its band, though many oxides trap holes by themselves. A host's atom between the sites, with an empty site beside it, has sometimes just swung aside by about 1 Å, with its bonds whole. A small v is a vacancy.", "notes_with_values_in_HSE06_unless_they_name_another_method": ["In this host HSE06 traps a hole with no defect, about 0.11 eV from its band's edge. So a defect binds one only by as much as its level is deeper than that.", "Some of these results are doubtful; see the notes after them."], "band_gap_eV": {"HSE06": 5.72, "DD-r²SCAN": 6.58, "HISS": 6.58, "r²SCAN": 4.59}, "level_above_valence_band_eV": {"HSE06": 1.39, "DD-r²SCAN": 1.91, "HISS": 2.0, "r²SCAN": 0.7}, "distance_between_the_minima_u½Å": {"HSE06": 3.32, "DD-r²SCAN": 3.39, "HISS": 3.42, "r²SCAN": 2.86}, "longest_move_of_an_atom_Å": {"HSE06": 0.2, "DD-r²SCAN": 0.2, "HISS": 0.2, "r²SCAN": 0.17}, "part_of_each_relaxation_energy_from_ions_beyond_the_cell_eV": 0.28, "states": [{"charge": -2, "net_spin_μB": 1, "structure_in_HSE06": "One Lu lies on a 7-fold site of Hf, with 7 O at 2.14 to 2.32 Å. One Ca lies on a 7-fold site of Hf, with 7 O at 2.20 to 2.37 Å. Those two atoms are 3.56 Å apart.", "relaxation_is_a_rough_one_from_an_extended_curve_in": "HSE06 and r²SCAN", "relaxation_energy_eV": {"HSE06": 1.14, "DD-r²SCAN": 1.25, "HISS": 1.43, "r²SCAN": 0.7}, "phonon_energy_meV": {"HSE06": 27, "DD-r²SCAN": 28, "HISS": 29, "r²SCAN": 23}, "Huang_Rhys_factor": {"HSE06": 35.0, "DD-r²SCAN": 38.0, "HISS": 43.0, "r²SCAN": 22.0}}, {"charge": -3, "net_spin_μB": 0, "structure_in_HSE06": "One Lu lies on a 7-fold site of Hf, with 7 O at 2.15 to 2.36 Å. One Ca lies on a 7-fold site of Hf, with 7 O at 2.18 to 2.38 Å. Those two atoms are 3.43 Å apart.", "relaxation_energy_eV": {"HSE06": 1.35, "DD-r²SCAN": 1.4, "HISS": 1.47, "r²SCAN": 1.08}, "phonon_energy_meV": {"HSE06": 30, "DD-r²SCAN": 30, "HISS": 31, "r²SCAN": 29}, "Huang_Rhys_factor": {"HSE06": 39.0, "DD-r²SCAN": 41.0, "HISS": 42.0, "r²SCAN": 31.0}}], "electron_capture": {"reaction": "Ca_Hf–Lu_Hf(-2) + e⁻ → Ca_Hf–Lu_Hf(-3)", "centre": "repulsive", "energy_released_eV": {"HSE06": 4.33, "DD-r²SCAN": 4.67, "HISS": 4.57, "r²SCAN": 3.88}, "Marcus's_barrier_eV": {"HSE06": 1.92, "DD-r²SCAN": 2.11, "HISS": 1.69, "r²SCAN": "over 2.5"}, "emitted_light_eV": {"HSE06": 2.98, "DD-r²SCAN": 3.27, "HISS": 3.11, "r²SCAN": 2.81}, "its_width_at_0_K_eV": {"HSE06": 0.54, "DD-r²SCAN": 0.55, "HISS": 0.56, "r²SCAN": 0.53}, "absorbed_light_that_frees_the_carrier_eV": {"DD-r²SCAN": 5.92, "HISS": 6.0}, "doubts_on_the_cross_section": "In HSE06 the capture releases over three times its relaxation energy, where one vibration gives far too little, and other routes usually take over.", "direct_multiphonon_cross_section_at_300_K_cm²": {"HSE06": "under 1e-24", "DD-r²SCAN": "under 1e-24", "HISS": "under 1e-24", "r²SCAN": "under 1e-24"}, "in_HSE06": {"coupling_eV_per_u½Å": 0.0052, "coupling_taken_at": "Ca_Hf–Lu_Hf(-2)", "Sommerfeld_factor_at_300_K": 0.00016}}, "hole_capture": {"reaction": "Ca_Hf–Lu_Hf(-3) + h⁺ → Ca_Hf–Lu_Hf(-2)", "centre": "attractive", "energy_released_eV": {"HSE06": 1.39, "DD-r²SCAN": 1.91, "HISS": 2.0, "r²SCAN": 0.7}, "barrier_rests_on_an_extended_curve_in": "HSE06, DD-r²SCAN, HISS and r²SCAN", "barrier_on_the_curves_eV": {"HSE06": 0.02, "DD-r²SCAN": 0.08, "HISS": 0.07, "r²SCAN": 0.0}, "Marcus's_barrier_eV": {"HSE06": 0.0, "DD-r²SCAN": 0.06, "HISS": 0.05, "r²SCAN": 0.01}, "emitted_light_eV": {"DD-r²SCAN": 0.66, "HISS": 0.58}, "absorbed_light_that_frees_the_carrier_eV": {"HSE06": 2.74, "DD-r²SCAN": 3.31, "HISS": 3.47, "r²SCAN": 1.78}, "doubts_on_the_cross_section": "A value over 1.4e-14 cm² passes what s-wave scattering allows at 300 K, so it only shows that the capture is very fast.", "direct_multiphonon_cross_section_at_300_K_cm²": {"HSE06": 3.1e-12, "DD-r²SCAN": 5.8e-13, "HISS": 7.1e-13, "r²SCAN": 4.1e-12}, "its_range_among_the_hybrids_in_decades": 0.7, "in_HSE06": {"coupling_eV_per_u½Å": 0.049, "coupling_taken_at": "Ca_Hf–Lu_Hf(-2)", "Sommerfeld_factor_at_300_K": 45.0, "coefficient_at_300_K_cm³_per_s": 2e-05, "cross_section_cm²": {"150 K": 5.7e-12, "450 K": 2.1e-12}, "its_activation_energy_near_300_K_eV": -0.02}}, "agreement_between_methods": {"the_level_lies": {"in the gap's lower half": "HSE06, DD-r²SCAN, HISS and r²SCAN"}, "the_lower_barrier_on_the_curves_is": {"the hole's": "HSE06, DD-r²SCAN, HISS and r²SCAN"}, "the_electron's_capture_is": {"inverted": "HSE06, DD-r²SCAN, HISS and r²SCAN"}, "the_hole's_capture_is": {"inverted": "HSE06, DD-r²SCAN and HISS", "not inverted": "r²SCAN"}, "range_of_λ_among_the_hybrids_as_percent_of_its_mean": 15}, "atoms_in_HSE06": {"orbital_that_takes_the_carrier": "By Löwdin's projections at x = 0.5 and one k-point, which can make like atoms differ, it has 67% on O7 (mostly p) and 10% on O13 (mostly p), and 3% on the half of the atoms that is furthest from the defect.", "bonds_and_near_distances_that_change_most_Å_from_-2_to_-3": ["Hf1–O7 2.077 → 1.910", "Hf1–O14 2.110 → 2.261", "O7–Lu1 2.292 → 2.163", "Hf1–O15 2.165 → 2.293", "O7–Ca1 2.265 → 2.181", "O9–Ca1 2.292 → 2.360"], "columns": "atom | place at x = 0, in Å from the defect's middle | move to x = 1, in Å | moments at x = 0 and 1, in μB | Bader charges likewise", "nearest_atoms": ["Ca1 | -0.24 -1.15 1.33 | 0.06 0.05 -0.03 | 0.01 0.00 | 1.58 1.58", "O1 | 1.44 -0.50 -1.99 | 0.01 0.00 -0.05 | 0.02 0.00 | -1.37 -1.37", "O3 | -0.44 2.64 -2.78 | 0.01 -0.01 0.01 | 0.00 0.00 | -1.41 -1.42", "O4 | 1.73 -2.10 1.58 | -0.03 -0.09 0.06 | 0.02 0.00 | -1.35 -1.35", "O5 | -1.43 0.01 -0.36 | -0.05 0.00 -0.01 | 0.00 0.00 | -1.42 -1.41", "O6 | -0.91 -2.65 -0.21 | 0.01 0.01 -0.01 | 0.00 0.00 | -1.40 -1.40", "O7 | 1.07 0.59 0.73 | -0.03 0.00 -0.05 | 0.79 0.00 | -0.83 -1.36", "O8 | -0.87 2.70 -0.08 | -0.02 0.03 0.00 | 0.01 0.00 | -1.41 -1.41", "O9 | -1.38 -2.72 2.56 | 0.01 0.01 -0.01 | 0.00 0.00 | -1.40 -1.40", "O10 | -0.90 0.03 -3.01 | 0.00 -0.01 0.00 | 0.00 0.00 | -1.41 -1.41", "O11 | 0.58 -0.40 3.37 | 0.00 -0.02 0.02 | 0.01 0.00 | -1.35 -1.35", "O12 | -1.87 0.13 2.41 | 0.01 0.01 0.00 | 0.00 0.00 | -1.41 -1.41", "Hf1 | 2.88 1.61 0.87 | -0.18 -0.08 -0.01 | 0.01 0.00 | 2.74 2.72", "O13 | 1.53 2.98 1.59 | 0.05 0.15 -0.02 | 0.08 0.00 | -1.33 -1.37", "O14 | 4.41 2.69 -0.10 | -0.02 -0.01 -0.01 | 0.00 0.00 | -1.41 -1.42", "O15 | 3.88 2.60 2.51 | -0.02 -0.02 0.01 | 0.00 0.00 | -1.41 -1.42"]}, "curves_in_HSE06": {"columns": "x | Q in u½Å | the cell's energy in eV above its own minimum, of Ca_Hf–Lu_Hf(-2) | of Ca_Hf–Lu_Hf(-3). Brackets mark a point that the curve leaves out, as one charge's electrons are changing their state there or before it, and a dash one that wasn't obtained.", "points": ["-1.60 | -5.32 | 2.607 | 6.661", "-1.18 | -3.93 | 1.405 | 4.750", "-0.78 | -2.59 | 0.604 | 3.211", "-0.38 | -1.28 | 0.145 | 1.984", "0.00 | 0.00 | 0.000 | 1.062", "0.25 | 0.83 | 0.059 | 0.609", "0.50 | 1.66 | 0.232 | 0.276", "0.75 | 2.49 | 0.495 | 0.071", "1.00 | 3.32 | (0.764) | 0.000", "1.35 | 4.50 | (1.022) | 0.151", "1.70 | 5.65 | – | 0.616", "2.04 | 6.78 | – | 1.418", "2.38 | 7.92 | – | 2.622"]}, "host_crystal": {"primitive_cell_Å": ["5.1136 0.0000 -0.0068", "0.0000 5.1816 0.0000", "-0.8647 0.0000 5.2237"], "supercell_matrix": [[-1, 2, -1], [1, 2, 1], [2, -1, -1]], "nearest_image_Å": 12.4, "means_over_directions_in_r²SCAN": {"optical_permittivity": 4.55, "static_permittivity": 17.6, "mean_longitudinal_optical_phonon_meV": 83}, "masses_of_one_band_and_valley_in_HSE06": {"electron": {"density_of_states": 1.6, "harmonic_mean": 1.3}, "hole": {"density_of_states": 3.1, "harmonic_mean": 2.7}}}, "notes_on_the_results": {"notes_with_values_in_HSE06_unless_they_name_another_method": ["Ca_Hf–Lu_Hf(-2) is never the lowest charge (a negative U), by at least 0.40 eV: -1 and -3 are equal at 1.65 eV from the valence band's edge.", "This Ca_Hf–Lu_Hf(-3) lies 0.14 eV above the lowest that was found at that charge, and so is metastable. The level between the two charges' lowest states is at 1.25 eV from the valence band's edge.", "In the search for starts this pair at -2 and -3 lay above its separated parts at every Fermi level, so there it isn't bound, and would last only while they can't move.", "In DD-r²SCAN the carrier changes its orbital on the defect between the minima. The curves keep to one orbital, so barriers beyond that change are less sure."]}, "run_times": ["HSE06 relaxation and search for lower electronic states in our DFT code, 4 runs (144 atoms): 30 to 63 s each on one H100.", "HSE06 in our DFT code: both charges' relaxations, the points of both curves, and the searches for lower electronic states (144 atoms): 247 s on one H100.", "HSE06 relaxation of the perfect supercell, and band edges in the primitive cell, in our DFT code (144 atoms): 19 s on one H200.", "HSE06 electron–phonon couplings with the band edges in our DFT code (144 atoms): 185 s on one H100.", "DD-r²SCAN in our DFT code: both charges' relaxations, the points of both curves, and the searches for lower electronic states (144 atoms): 350 s on one H100.", "DD-r²SCAN relaxation of the perfect supercell, and band edges in the primitive cell, in our DFT code (144 atoms): 17 s on one H200.", "HISS in our DFT code: both charges' relaxations, the points of both curves, and the searches for lower electronic states (144 atoms): 332 s on one H100.", "HISS relaxation of the perfect supercell, and band edges in the primitive cell, in our DFT code (144 atoms): 49 s on one H200.", "r²SCAN in our DFT code: both charges' relaxations, the points of both curves, and the searches for lower electronic states (144 atoms): 1,424 s on 32 vCPUs (Intel Xeon 6975P-C).", "r²SCAN relaxation of the perfect supercell, and band edges in the primitive cell, in our DFT code (144 atoms): 20 s on 32 vCPUs (AMD EPYC)."]}